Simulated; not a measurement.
{"formula": "SrGa2Si2O8", "space_group": "P2_1/c", "property": "point defect", "of": {"defect": "O vacancy", "site": ["O", "4e", 0.0115, 0.0689, 0.3098]}, "method": {"name": "DD-RSH-CAM supercell at one k-point, with the atoms held where r²SCAN left them after a search in PBEsol, and corrected for its size", "program": "VASP 6.6.1, with our DFT code for the band gap and the permittivities, and pydefect 0.10.1 for the correction", "known_error": "Seven anion vacancies' levels were 0.2 eV from measured ones on average."}, "notes": ["Only the nearest neighbours are listed, so longer bonds may be left out.", "In our tests on nine oxides of Zn, Cd or main-group metals, DD-RSH-CAM's gap was always wider than the measured one, by 0.7 eV on average. So this gap may be too wide, and levels may lie nearer one edge or both than is given.", "The remaining notes are on the crystal's structure and ground state.", "The gap in r²SCAN is typically 20 to 30% too narrow, by our tests."], "caution": "Some of these results are doubtful; see the notes after them.", "structure": {"cell": {"a": 8.406, "b": 9.512, "c": 9.01, "beta": 90.72}, "sites": [["Sr", "4e", 0.2484, 0.0865, 0.1113], ["Ga", "4e", 0.0731, 0.6902, 0.0534], ["Ga", "4e", 0.4305, 0.0747, 0.7282], ["Si", "4e", 0.0595, 0.0817, 0.7435], ["Si", "4e", 0.4463, 0.7008, 0.062], ["O", "4e", 0.0115, 0.0689, 0.3098], ["O", "4e", 0.0593, 0.6285, 0.6232], ["O", "4e", 0.0635, 0.1932, 0.6074], ["O", "4e", 0.2365, 0.0741, 0.8197], ["O", "4e", 0.2747, 0.6441, 0.0067], ["O", "4e", 0.4261, 0.1965, 0.5727], ["O", "4e", 0.4382, 0.6363, 0.6193], ["O", "4e", 0.4842, 0.0985, 0.3058]], "relaxed_in": "r²SCAN", "starting_structure": "a calculated one from the Materials Project"}, "values": {"host_band_gap_eV": 8.6, "stable_charges": [2, 0], "further_charges_may_be_stable": true, "transition_levels": [{"charges": "+2/0", "above_valence_band_eV": 4.63, "below_conduction_band_eV": 3.97}]}, "ground_state": {"method": "r²SCAN", "program": "our DFT code", "energy_above_hull_meV_per_atom": 0, "magnetic_order": "none"}, "notes_on_the_results": {"notes": ["Charges from +2 to 0 were calculated, in a supercell of 104 atoms whose images lie 12.2 Å apart. There, at one mean-value k-point, away from Γ, VASP relaxed ten defect structures with PBEsol, and then, with r²SCAN, the best at each charge that the defect held. A relaxation stops, often at its first step in the second functional, once it is predicted to gain under 4 meV more in the first or 8 meV in the second, and that gain is counted. One that runs out of steps may have up to 50 meV left. The size correction (after Kumagai and Oba) uses a static permittivity of 6.5 to 7.1 by axis. Of three sites it is on the one that is lowest at a charge of +2, by 1.33 and 1.63 eV in PBEsol. Its other charges were started only there, and on another site its levels may differ. Of the eight sites that O has, only three were calculated.", "VASP then ran DD-RSH-CAM on three of the defect's structures and on the perfect cell, with the atoms held. Those are the states that were stable in r²SCAN or might become so, and the hybrid hasn't tested any other charge. The valence-band top is the perfect cell's highest level, moved by r²SCAN's step from its k-point to the true top, and the gap of 8.6 eV is DD-RSH-CAM's by our DFT code. DD-RSH-CAM's share of exact exchange falls from 100% at short range to 37% at long range, which is the inverse of the crystal's electronic permittivity, and is half way between at 0.4 Å.", "As the Fermi level rises through the gap, the defect's charge goes from +2 to 0. (+2/0) lies 4.63 eV above the valence-band top and 3.97 eV below the conduction-band bottom. It takes more than one electron at once (negative U), and there the charge +1 lies 0.88 eV higher. No negative state was found to be stable in the gap.", "Counting from the valence-band top, the study from r²SCAN's energies, in HSE06's gap of 6.0 eV, has (+2/0) at 2.69 eV. That puts (+2/0) 3.28 eV below HSE06's conduction-band bottom.", "At a charge of +2, one Ga atom nearby moves 1.4 Å away from the site, and then has 4 O at 1.78 to 2.02 Å. At a charge of 0, its nearest Si (at first 1.62 Å away) moves about 0.15 Å inwards, and its nearest Ga (at first 1.84 Å away) moves about 0.35 Å inwards.", "At a charge of +2, DD-RSH-CAM leaves a force of 0.8 eV/Å, net of any in the perfect cell, on an atom, so that state might gain up to some tenths of an eV by relaxing.", "No run was made at a negative charge, since the search stops where PBEsol shows no level of the defect's own for more electrons, so such a state isn't ruled out.", "The remaining notes are on the crystal's structure and ground state.", "Learned potentials relaxed some other structures of this formula and put them higher, and DFT didn't calculate them, so one may still be lower."]}, "run_times": {"this_property": ["Our DFT code, r²SCAN DFPT permittivity and Born charges with their ground state (52 atoms, 16 k-points, further k-points of its own for the field's response): 47 s on 16 vCPUs (AMD EPYC).", "Our DFT code, RPA@r²SCAN dielectric matrix at one q-point with its ground state (52 atoms, 1 k-point, 3,005 empty bands, 100 eV screening cutoff): 89 s on 16 vCPUs (AMD EPYC).", "Our DFT code, DD-RSH-CAM single point (52 atoms, 8 k-points): 84 s on 32 vCPUs (AMD EPYC).", "Our DFT code, r²SCAN single point (52 atoms, 16 k-points): 17 s on 16 vCPUs (Intel Xeon).", "Our DFT code, HSE06 single point (52 atoms, 8 k-points): 2.5 min on 32 vCPUs (Intel Xeon).", "Our DFT code, r²SCAN single point with band energies (52 atoms, 36 k-points, bands at 4 k-points): 33 s on 16 vCPUs (Intel Xeon).", "Our DFT code, r²SCAN DFPT Γ-point phonons, permittivity and Born charges with their ground state (52 atoms, 16 k-points, further k-points of its own for the field's response): 5.0 min on 16 vCPUs (Intel Xeon).", "pydefect, finite-size charge corrections, 10 runs: 2 to 4 s each on 4 vCPUs (AMD EPYC), summing to 27 s.", "Its runs, timed or not, include those on the perfect crystal, and the semilocal search for the defect's structures."]}}